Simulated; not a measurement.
{"material": "perovskite PbSnO₃, stress-free", "wanted": "its permittivity, soft modes and gap, as a capacitor's dielectric", "series": ["perovskite ASnO₃, stress-free: A changes", "perovskite PbMO₃, stress-free: M changes"], "method": "Plane-wave PAW DFT in VASP 6.6.1 (a patched build, r10), at 0 K and without spin, in a neutral periodic cell, Pb₄Sn₄O₁₂. It has a cutoff of 600 eV, mostly the GW potentials, a correction for Pulay stress, and 16 k-points, moved a quarter of a step off Γ. The learned potential PET-MAD searched for distortions from 34 shaken starts, and PBEsol relaxed its lowest 3 minima and went on from the lowest. Each functional relaxed the atoms and the lattice itself, and went on downhill wherever a vibration at Γ was unstable, alone or with a strain, whose stiffness was taken from the learned potential. So only distortions with this cell's period were tried. Force constants are by central differences: along all 57 directions in PBEsol, and along the soft and polar ones (12 in r²SCAN+rVV10 and 12 in the LDA) in the others, with PBEsol's between the rest. Optical permittivities and Born charges are by perturbation theory, which VASP doesn't have for meta-GGAs. So each permittivity that is labelled r²SCAN+rVV10 has that functional's structure and forces, but PBEsol's optical part and Born charges on that structure. For fields of 1 MV/cm, the atoms are relaxed at fixed strain under the field's forces on their zero-field Born charges, with the symmetry that the field leaves. Gaps are on a finer mesh through Γ. A hybrid's is for the r²SCAN+rVV10 structure, as PBEsol's gap there plus the hybrid's change from it on a coarse mesh. The dielectric-dependent hybrid is PBE0 with its share of exact exchange set to 1 over PBEsol's mean optical permittivity there.", "definitions": "Permittivities are relative and at fixed strain, for one domain with classical ions at 0 K, and have no part from moving walls, hopping defects or carriers. a, b and c are the conventional axes of the ideal perovskite structure, as this cell deforms them. Where it shears them, values along a, b and c are along the three perpendicular directions that lie nearest to them. A mean is a third of the trace. A numerical range is for every force constant being 0.1 eV/Å² stiffer or softer, and a permittivity is given as over a value where a direction that carries a dipole is too flat to resolve. The permittivity between two fields is the change in electric displacement over the change in field, each applied to the relaxed cell. An axis's soft mode is the lowest transverse vibration that gives at least a tenth of the ions' permittivity along it, or else the one that gives most. Where several give about a tenth, a slight change in the forces can change which that is. A negative frequency is an imaginary one. A polar distortion is one that allows a polarisation which the ions on their ideal sites wouldn't, and may be only a dopant's off-centring. Shifts are from the nearest ideal sites, less the anions' mean shift. Their polarisation has no part from the electrons, and includes that of the atoms that move around a dopant or vacancy, which isn't ferroelectricity. Space groups hold within 0.012 Å, and coordinations are Hoppe's effective ones. A cell's framework is the bonds of the cations on Sn's sites, up to 1.3 times each one's mean length. The cell counts as its phase while it keeps most of the ideal framework's bonds, gains few others, and keeps roughly its shape, so it may be tilted, distorted, or rebuilt around a dopant.", "known_errors": ["Against measurements, where the first method is judged by marks that were set beforehand. In these checks alone, a cell with any polar distortion counts as having a 1/ε of 0, since none of the measured crystals is ferroelectric.", "1/ε of zirconates, hafnates, scandates and like perovskites at room temperature, in r²SCAN+rVV10, PBEsol and the LDA: 22 values are off by a mean 10%, 13% and 11%, or with signs −2.5%, −8% and −2.3% (mark 20%). That passes.", "1/ε between undoped oxides or their axes, in r²SCAN+rVV10, PBEsol and the LDA: 20 changes are off by 23%, 24% and 26% of their mean size (mark 50%); the sign is right in 20, 20 and 20 of 20 (mark 80%). That passes. Scored again afterwards, with each polar cell's own permittivity: 20 changes are off by 24%, 26% and 26% of their mean size; the sign is right in 20, 19 and 20 of 20.", "The permittivity in a field has no check against measurements for such oxides.", "Undoped oxides' soft modes at room temperature, in r²SCAN+rVV10, PBEsol and the LDA: 11 values are off by a mean 17%, 27% and 15%, or with signs −14%, −27% and −9% (mark 15%). That misses.", "Undoped oxides' lattice constants at room temperature, in r²SCAN+rVV10, PBEsol and the LDA: 12 values are off by a mean 0.2%, 0.3% and 1.2%, or with signs −0.2%, −0.3% and −1.2% (mark 0.5%). That passes.", "Undoped oxides' optical permittivity, which for the first method is PBEsol's on its structure, in r²SCAN+rVV10, PBEsol and the LDA: 7 values are off by a mean 15%, 16% and 15%, or with signs 15%, 16% and 15% (mark 10%). That misses.", "Undoped oxides' gaps, mostly optical ones, in HSE06, the dielectric-dependent hybrid, r²SCAN+rVV10, PBEsol and the LDA: 18 values are off by a mean 8%, 6%, 29%, 42% and 40%, or with signs −2.6%, 3.0%, −29%, −42% and −40% (mark 10%); 11 changes are off by 38%, 20%, 38%, 48% and 43% of their mean size (mark 50%); the sign is right in 10, 11, 10, 9 and 10 of 11 (mark 80%). That passes.", "A ferroelectric cell's permittivity is that of one frozen domain. So a dopant or strain that makes it more polar can lower it here, and yet raise it at room temperature, by bringing the Curie point nearer. No such permittivity has a check against measurements.", "A finer k-mesh moved a soft mode's force constant by up to 0.1 eV/Å² in rutile, anatase and SrTiO₃, which is about 3% of a permittivity of 100, and 30% of one of 1,000. Equivalent axes can differ by as much. Four cases were repeated whole on finer meshes, which moved their gaps by under 1%.", "In the first 63 repeats in Quantum ESPRESSO, with other potentials, PBEsol's 1/ε differed by a median 3%. Soft crystals differed more: KTaO₃'s permittivity was about 330 here and 2,500 there, and BaO's 109 and 75.", "The learned potential slightly favours polar forms. Of the first 135 cells that were searched again from another seed, two ended lower, by 1 and 4 meV per formula unit. "], "doubts": ["Some of these results are doubtful; see the notes after them."], "static_permittivity_along_a_b_c": {"r²SCAN+rVV10": [65.9, 65.9, 65.9], "PBEsol": [50.7, 50.7, 50.7], "LDA": [50.1, 50.1, 50.1]}, "mean_static_permittivity": {"r²SCAN+rVV10": 65.9, "PBEsol": 50.7, "LDA": 50.1}, "principal_static_permittivities": {"r²SCAN+rVV10": [56.1, 70.8, 70.8], "PBEsol": [45.0, 53.6, 53.6], "LDA": [44.9, 52.7, 52.7]}, "optical_permittivity_along_a_b_c": {"PBEsol on the r²SCAN+rVV10 structure": [6.15, 6.15, 6.15], "PBEsol": [6.17, 6.17, 6.17], "LDA": [6.06, 6.06, 6.06]}, "along b (the most polarisable axis in PBEsol)": {"static_permittivity's_numerical_range": {"r²SCAN+rVV10": [60.5, 73.2], "PBEsol": [48.0, 54.0], "LDA": [47.5, 53.2]}, "permittivity_between_fields_of_±1_MV_per_cm": {"r²SCAN+rVV10": 74.9, "PBEsol": 52.3, "LDA": 51.5}, "polarisation_gained_in_each_field_uC_per_cm2": {"r²SCAN+rVV10": [8.06, 5.04], "PBEsol": [4.98, 4.1], "LDA": [4.89, 4.05]}, "energy_stored_in_each_field_J_per_cm3": {"r²SCAN+rVV10": [4.59, 2.42], "PBEsol": [2.58, 1.99], "LDA": [2.52, 1.93]}}, "soft_mode_along_a_b_c_per_cm": {"r²SCAN+rVV10": [55, 55, 55], "PBEsol": [63, 63, 63], "LDA": [66, 66, 66]}, "its_share_of_the_ions'_permittivity": {"r²SCAN+rVV10": [0.39, 0.39, 0.39], "PBEsol": [0.26, 0.26, 0.26], "LDA": [0.26, 0.26, 0.26]}, "the_cell's_lowest_and_highest_optical_vibration_per_cm": {"PBEsol": [54, 707]}, "gap_eV": {"r²SCAN+rVV10": 2.2, "PBEsol": 1.58, "LDA": 1.72, "HSE06": 2.86, "dielectric-dependent hybrid": 2.91}, "dielectric-dependent_hybrid's_share_of_exact_exchange": 0.163, "space_group": {"r²SCAN+rVV10": "R3c, with a polar distortion", "PBEsol": "R3c, with a polar distortion", "LDA": "R3c, with a polar distortion"}, "a_b_c_A": {"r²SCAN+rVV10": [4.073, 4.073, 4.072], "PBEsol": [4.083, 4.083, 4.083], "LDA": [4.046, 4.046, 4.046]}, "angles_deg": {"r²SCAN+rVV10": [90.2, 89.8, 89.8], "PBEsol": [90.2, 89.8, 89.8], "LDA": [90.2, 89.8, 89.8]}, "volume_per_formula_unit_A3": {"r²SCAN+rVV10": 67.54, "PBEsol": 68.08, "LDA": 66.23}, "mean_polar_shift_of_Sn_along_a_b_c_A": {"r²SCAN+rVV10": [0.076, -0.076, -0.076], "PBEsol": [0.087, -0.087, -0.087], "LDA": [0.086, -0.086, -0.086]}, "polarisation_of_the_ions'_shifts_by_formal_charges_uC_per_cm2": {"r²SCAN+rVV10": 27.6, "PBEsol": 30.8, "LDA": 31.0}, "mean_angle_at_the_anions_that_join_octahedra_deg": {"r²SCAN+rVV10": 161.5, "PBEsol": 159.6, "LDA": 159.6}, "what_explains_them_in_r²SCAN+rVV10": {"by_element": {"Pb": {"mean_bond_A": 2.666, "shortest_bond_A": 2.598, "coordination": 7.7, "largest_shift_A": 0.32, "mean_PBEsol_born_charge_along_a_b_c_e": [3.6, 3.6, 3.6]}, "Sn": {"mean_bond_A": 2.062, "shortest_bond_A": 2.041, "coordination": 6.0, "largest_shift_A": 0.13, "mean_PBEsol_born_charge_along_a_b_c_e": [4.46, 4.46, 4.46]}, "O": {"largest_shift_A": 0.31, "mean_PBEsol_born_charge_along_a_b_c_e": [-2.69, -2.69, -2.69]}}, "framework's_bonds": {"ideal": 24, "lost": 0, "new": 0}, "valence_edge": {"over_the_mean_potential_at_the_oxygen_cores_eV": 122.56, "elements'_shares": {"O": 0.74, "Pb": 0.24}}, "conduction_edge": {"over_the_mean_potential_at_the_oxygen_cores_eV": 124.76, "elements'_shares": {"Sn": 0.52, "O": 0.44}}}, "r²SCAN+rVV10_structure": {"cell_A": [[4.078, 4.078, 0.0], [4.067, -4.067, 0.012], [-0.012, 0.012, -8.145]], "fractional_positions": {"Pb": "0.0000 0.0326 0.5163; 0.0000 0.0326 0.0163; 0.5000 0.5326 0.5163; 0.5000 0.5326 0.0163", "Sn": "0.0000 0.5058 0.7529; 0.0000 0.5058 0.2529; 0.5000 0.0058 0.7529; 0.5000 0.0058 0.2529", "O": "0.0519 0.4807 0.5001; 0.9481 0.4807 0.0001; 0.2143 0.2145 0.7663; 0.4481 0.9807 0.5001; 0.2661 0.2663 0.2144; 0.5519 0.9807 0.0001; 0.2857 0.7145 0.7663; 0.2339 0.7663 0.2144; 0.7339 0.2663 0.7144; 0.7661 0.7663 0.7144; 0.7857 0.2145 0.2663; 0.7143 0.7145 0.2663"}}, "notes_on_the_results": {"doubts": ["In r²SCAN+rVV10, PBEsol and the LDA the cell is polar, so its permittivity may be a frozen ferroelectric's, and far from that at room temperature."]}, "run_times": ["a search with the learned potential PET-MAD, 4 runs (10 to 20 atoms): 38 to 155 s each on 16 vCPUs (AMD EPYC, Intel Xeon).", "PBEsol relaxation in VASP, 13 runs (10 to 20 atoms): 87 to 335 s each on 16 vCPUs (AMD EPYC).", "PBEsol forces on displaced atoms in VASP, 2 runs (20 atoms): 1,491 to 1,565 s each on 16 vCPUs (AMD EPYC).", "r²SCAN+rVV10 relaxation in VASP, 5 runs (10 to 20 atoms): 310 to 1,590 s each on 16 vCPUs (AMD EPYC, Intel Xeon).", "PBEsol permittivity and Born charges by perturbation theory in VASP, 2 runs (20 atoms): 1,066 to 1,260 s each on 16 vCPUs (AMD EPYC, Intel Xeon).", "r²SCAN+rVV10 forces on displaced atoms in VASP, 3 runs (20 atoms): 567 to 899 s each on 16 vCPUs (AMD EPYC, Intel Xeon).", "r²SCAN+rVV10 relaxation under constant forces in VASP, 4 runs (20 atoms): 531 to 1,367 s each on 16 vCPUs (AMD EPYC, Intel Xeon).", "r²SCAN+rVV10 levels on a fine mesh in VASP (20 atoms): 381 s on 16 vCPUs (AMD EPYC).", "PBEsol relaxation under constant forces in VASP, 2 runs (20 atoms): 260 to 363 s each on 16 vCPUs (AMD EPYC).", "PBEsol levels on a fine mesh in VASP, 5 runs (10 to 20 atoms): 76 to 329 s each on 16 vCPUs (AMD EPYC, Intel Xeon).", "LDA relaxation in VASP, 4 runs (10 to 20 atoms): 100 to 554 s each on 16 vCPUs (AMD EPYC).", "LDA forces on displaced atoms in VASP (20 atoms): 652 s on 16 vCPUs (AMD EPYC).", "LDA permittivity and Born charges by perturbation theory in VASP (20 atoms): 986 s on 16 vCPUs (AMD EPYC).", "LDA relaxation under constant forces in VASP, 2 runs (20 atoms): 253 to 255 s each on 16 vCPUs (AMD EPYC).", "LDA levels on a fine mesh in VASP (20 atoms): 203 s on 16 vCPUs (AMD EPYC).", "HSE06 single point in VASP, 4 runs (10 to 20 atoms): 344 to 979 s each on 32 vCPUs (AMD EPYC, Intel Xeon).", "dielectric-dependent hybrid single point in VASP (20 atoms): 602 s on 32 vCPUs (AMD EPYC)."]}